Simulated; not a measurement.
{"formula": "Ba3NI3", "space_group": "C2/m", "property": "orbital make-up of the electronic states", "method": {"name": "r²SCAN+rVV10, with Löwdin's projections of the states", "program": "our DFT code", "known_error": "In our tests on 61 crystals, our DFT code and VASP agreed within 0.05 eV on a centre and 1 point on a share nine times in ten, but another choice of orbitals often changes a share by 10 to 60% of itself, and typically moves a centre by 0.1 eV, or by 0.3 for an early metal's d and 0.7 for a metal's p."}, "notes": ["Our DFT code projects the states on free atoms' orbitals, made orthogonal by Löwdin's method, and our own script averages over energy, so counts and shares are approximate.", "A shell's centre is the mean energy of the middle 80% of its filled states, over all its element's atoms, and its marks are the means around their 10% and 90% points. Its count includes its share of the bonds, so a formally empty shell has one too.", "What a shell has below the lowest energy that is counted, as in the 2s bands of N, O and F, is left out, so its count can be short.", "Energies are from the valence-band top, and states are counted down to −12 eV, or −17 for Ba 5p. A shell may have gaps between its marks, so its centre is a mean and needn't be a level. Weight in a distant band can pull a mark far out, and the centre too.", "The shares of the highest filled and the lowest empty state are means over any states that are degenerate with them. Those within 0.3 eV can differ, since a flatter band nearby can outweigh that state.", "The empty d shell of Ba is projected on for the shares, and not for the counts.", "The d shell of Ba is wide enough to take in part of the neighbours' states, so its weight in the filled states can be too high.", "These states are calculated without spin–orbit coupling, which would split Ba 5p and I 5p.", "The remaining notes are on the crystal's structure and ground state.", "The gap in r²SCAN+rVV10 is typically 20 to 30% too narrow, by our tests."], "caution": "Some of these results are doubtful; see the notes after them.", "structure": {"cell": {"a": 9.543, "b": 14.145, "c": 8.577, "beta": 103.51}, "sites": [["Ba", "4i", 0.1024, 0, 0.3455], ["Ba", "8j", 0.2136, 0.3609, 0.2244], ["N", "4i", 0.1661, 0, 0.6529], ["I", "4g", 0, 0.1662, 0], ["I", "4h", 0, 0.2619, 0.5], ["I", "4i", 0.3879, 0, 0.1542]], "relaxed_in": "r²SCAN+rVV10", "starting_structure": "a calculated one from the Open Quantum Materials Database"}, "values": {"filled_shells": {"Ba 5p": {"electrons_per_atom": 6.0, "centre_eV": -12.62, "lower_mark_eV": -13.7, "upper_mark_eV": -11.3}, "N 2p": {"electrons_per_atom": 4.7, "centre_eV": -0.24, "lower_mark_eV": -0.5, "upper_mark_eV": -0.1}, "I 5p": {"electrons_per_atom": 5.7, "centre_eV": -3.02, "lower_mark_eV": -3.7, "upper_mark_eV": -2.3}}, "shares_within_0.3_eV_of_the_valence_band_top_percent": {"N 2p": 64, "Ba 5d": 24, "I 5p": 4, "the rest": 7}, "shares_within_0.3_eV_of_the_conduction_band_bottom_percent": {"Ba 5d": 34, "I 5p": 3, "N 2p": 1, "the rest": 62}, "shares_of_the_highest_filled_state_percent": {"N 2p": 64, "Ba 5d": 20, "I 5p": 7, "the rest": 9}, "shares_of_the_lowest_empty_state_percent": {"Ba 5d": 19, "N 2p": 1, "the rest": 80}}, "ground_state": {"method": "r²SCAN+rVV10", "program": "our DFT code", "energy_above_hull_meV_per_atom": 0, "magnetic_order": "none"}, "notes_on_the_results": {"notes": ["The highest energy at which Ba 5p holds most of the states is −11.75 eV, and the next band begins 2.25 eV above that.", "The rest of the states lies in shells that aren't named, such as most elements' outer s, or in no orbital, as between the atoms. At the conduction-band bottom it is so large that the named shells are a poor description. Most metals' empty p shells aren't projected on, so their neighbours' counts and shares take in part of that weight."]}, "run_times": {"this_property": ["Our DFT code, r²SCAN+rVV10 single point with density of states, 2 runs (14 atoms, 48 k-points, 7×7×7 k-mesh for the density of states): 73 to 74 s each on 16 vCPUs (Intel Xeon).", "Of these, the runs added for the analysis of the shells (methods run: r²SCAN+rVV10) used 20 vCPU-minutes.", "Of these, the runs added for the analysis of the band edges (methods run: r²SCAN+rVV10) used 19 vCPU-minutes.", "A calculation may also rest on runs that weren't added for it."]}}